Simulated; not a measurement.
{"series": "Scattering at the faces of NiSi (MnP type), with one adsorbed O in the cell", "what_changes": "the face", "about": "These values are gathered from the members' own records, and the series may have further members that aren't given here. A pair of members is compared in the methods that have both. The methods disagree on it if two put it in opposite orders, each by more than any stated margin, and it's otherwise too close to tell if one is within that margin. Signs are counted likewise. A percentage is null where the mean size is within the margin. Agreement between methods doesn't show that they're right.", "quantities": [{"quantity": "the defect's cross-section, in Å²", "methods_and_checks": ["Plane-wave PAW DFT in the DFT code gave the probabilities with which the face reflects each Bloch state at the Fermi level of a half-infinite crystal into each other one. Boltzmann's equation then gave what that costs a current along the face, with the crystal's own band velocities and one mean free path for all states. Nothing is fitted. Structures were relaxed in r²SCAN (with rVV10 under a sheet), in cells about 1 nm wide, but for steps and ordered layers. A learned potential first relaxed any defects and roughness, and annealed or melted any cover that was laid at random, which may have ordered. All methods share those structures. Faces and their endings were chosen by their geometry, and not by their energies. drift_lost is 0 for a face that keeps every electron's velocity along it, and 1 for a diffuse one, and it passes 1 where electrons are turned back. One minus it is the specularity that gives a thick film the same resistivity under Fuchs' boundary condition on this crystal's own Fermi surface. That isn't the one that the free-electron formula would fit, nor the share that keeps its wavevector. The added resistivity times the thickness is for one such face on a film that is much thicker than the mean free path, and doesn't depend on that path. Both are means over the current's directions in the face, unless one is named. A point defect's cross-section is the rise in drift_lost over the flat bare face's, times the area for each defect. The atoms are frozen. Left out are roughness on scales beyond the cell, any conduction by surface states or by a covering layer itself, collisions while an electron lingers at the face, and a thin film's own quantised bands. This method missed its lab check. The main method differed from 14 measured rises in resistivity of thin single-crystal films, of 6 elemental metals, by a factor of 1.8 on average (all too low), with a guessed roughness or cover and the other face diffuse. In the one magnet it was over fourfold too low. It differed from 12 measured effects of covering or roughening a face by a factor of 2.0 on average, and on differences between one metal's covers did hardly better than predicting none. Nearly all of those measurements are from one laboratory. No compound has a firm check. Earlier calculations of scattering at faces missed too. For adsorbates in eight small cells, a cutoff of 570 eV, a thicker slab and a denser self-consistent mesh each moved drift_lost by at most 1.5%, four times the summed k-points by at most 3% (but one bare face's by 7%), and a deeper and finer relaxation by at most 6%. Cells 1.5 times as wide moved it by at most 3% for four rough faces and by +13% for an oxidised one, and raised four lone adsorbates' cross-sections by 0 to 23%. A smearing of 0.2 eV can itself change a face's reflections. Quantum wave packets, in tight-binding models fitted to DFT, were run on wide unrelaxed films 4 to 10 nm thick, with a lifetime of 15 fs. Their rise over the bulk's resistivity was the following multiple of this model's for the same finite film: 1.07 to 1.4 for rough Cu(111) and Cu(100), 1.4 to 1.6 for rough Rh(111), 1.6 to 2.4 for rough Mo(100), 0.8 to 0.9 for flat Cu(111), 1.2 to 1.3 for flat Rh(111), and 1.6 to 1.9 for flat Mo(100). On flat Cu(100) they gave a rise of 2 to 4%, where this model gives under 0.5%."], "members": [{"member": "NiSi(001), ending in Si that lies 0.59 Å above the next layer, of Ni", "note": "It has one in each 103 Å². In this cell the flat bare face is reconstructed, with its outermost atoms 0.31 Å rms off the crystal's period. It may differ in another cell or when warm. Even the face's atoms over 4.8 Å from the defect moved by 0.17 Å rms, so its cross-section may include a change of the whole cell's reconstruction, and not be a lone defect's. Its own record has a further doubt.", "r²SCAN": 30.1, "PBEsol": 30.3, "LAK": 29.8}, {"member": "NiSi(010)", "note": "It has one in each 114 Å².", "r²SCAN": 36.8, "PBEsol": 35.5, "LAK": 36.1}], "agreement": {"margin": 1.5, "all methods": {"on_each_member's_sign": {"agree": 2, "disagree": 0}, "on_each_pair's_order": {"agree": 1, "disagree": 0}}, "PBEsol against r²SCAN": {"on_each_member's_sign": {"agree": 2, "disagree": 0}, "on_each_pair's_order": {"agree": 1, "disagree": 0}, "mean_difference": -0.55, "mean_absolute_difference_as_percent_of_the_mean_size": 2.2, "mean_absolute_difference_in_changes_between_members_as_percent_of_their_mean_size": 22.4}, "LAK against r²SCAN": {"on_each_member's_sign": {"agree": 2, "disagree": 0}, "on_each_pair's_order": {"agree": 1, "disagree": 0}, "mean_difference": -0.5, "mean_absolute_difference_as_percent_of_the_mean_size": 1.5, "mean_absolute_difference_in_changes_between_members_as_percent_of_their_mean_size": 6.0}}}, {"quantity": "the rise in resistivity times thickness for one defect on each nm², in µΩ cm nm", "methods_and_checks": ["Plane-wave PAW DFT in the DFT code gave the probabilities with which the face reflects each Bloch state at the Fermi level of a half-infinite crystal into each other one. Boltzmann's equation then gave what that costs a current along the face, with the crystal's own band velocities and one mean free path for all states. Nothing is fitted. Structures were relaxed in r²SCAN (with rVV10 under a sheet), in cells about 1 nm wide, but for steps and ordered layers. A learned potential first relaxed any defects and roughness, and annealed or melted any cover that was laid at random, which may have ordered. All methods share those structures. Faces and their endings were chosen by their geometry, and not by their energies. drift_lost is 0 for a face that keeps every electron's velocity along it, and 1 for a diffuse one, and it passes 1 where electrons are turned back. One minus it is the specularity that gives a thick film the same resistivity under Fuchs' boundary condition on this crystal's own Fermi surface. That isn't the one that the free-electron formula would fit, nor the share that keeps its wavevector. The added resistivity times the thickness is for one such face on a film that is much thicker than the mean free path, and doesn't depend on that path. Both are means over the current's directions in the face, unless one is named. A point defect's cross-section is the rise in drift_lost over the flat bare face's, times the area for each defect. The atoms are frozen. Left out are roughness on scales beyond the cell, any conduction by surface states or by a covering layer itself, collisions while an electron lingers at the face, and a thin film's own quantised bands. This method missed its lab check. The main method differed from 14 measured rises in resistivity of thin single-crystal films, of 6 elemental metals, by a factor of 1.8 on average (all too low), with a guessed roughness or cover and the other face diffuse. In the one magnet it was over fourfold too low. It differed from 12 measured effects of covering or roughening a face by a factor of 2.0 on average, and on differences between one metal's covers did hardly better than predicting none. Nearly all of those measurements are from one laboratory. No compound has a firm check. Earlier calculations of scattering at faces missed too. For adsorbates in eight small cells, a cutoff of 570 eV, a thicker slab and a denser self-consistent mesh each moved drift_lost by at most 1.5%, four times the summed k-points by at most 3% (but one bare face's by 7%), and a deeper and finer relaxation by at most 6%. Cells 1.5 times as wide moved it by at most 3% for four rough faces and by +13% for an oxidised one, and raised four lone adsorbates' cross-sections by 0 to 23%. A smearing of 0.2 eV can itself change a face's reflections. Quantum wave packets, in tight-binding models fitted to DFT, were run on wide unrelaxed films 4 to 10 nm thick, with a lifetime of 15 fs. Their rise over the bulk's resistivity was the following multiple of this model's for the same finite film: 1.07 to 1.4 for rough Cu(111) and Cu(100), 1.4 to 1.6 for rough Rh(111), 1.6 to 2.4 for rough Mo(100), 0.8 to 0.9 for flat Cu(111), 1.2 to 1.3 for flat Rh(111), and 1.6 to 1.9 for flat Mo(100). On flat Cu(100) they gave a rise of 2 to 4%, where this model gives under 0.5%."], "members": [{"member": "NiSi(001), ending in Si that lies 0.59 Å above the next layer, of Ni", "note": "It has one in each 103 Å². In this cell the flat bare face is reconstructed, with its outermost atoms 0.31 Å rms off the crystal's period. It may differ in another cell or when warm. Even the face's atoms over 4.8 Å from the defect moved by 0.17 Å rms, so its cross-section may include a change of the whole cell's reconstruction, and not be a lone defect's. Its own record has a further doubt.", "r²SCAN": 5.32, "PBEsol": 5.26, "LAK": 5.34}, {"member": "NiSi(010)", "note": "It has one in each 114 Å².", "r²SCAN": 7.97, "PBEsol": 7.72, "LAK": 7.86}], "agreement": {"margin": 0.2, "all methods": {"on_each_member's_sign": {"agree": 2, "disagree": 0}, "on_each_pair's_order": {"agree": 1, "disagree": 0}}, "PBEsol against r²SCAN": {"on_each_member's_sign": {"agree": 2, "disagree": 0}, "on_each_pair's_order": {"agree": 1, "disagree": 0}, "mean_difference": -0.155, "mean_absolute_difference_as_percent_of_the_mean_size": 2.3, "mean_absolute_difference_in_changes_between_members_as_percent_of_their_mean_size": 7.2}, "LAK against r²SCAN": {"on_each_member's_sign": {"agree": 2, "disagree": 0}, "on_each_pair's_order": {"agree": 1, "disagree": 0}, "mean_difference": -0.045, "mean_absolute_difference_as_percent_of_the_mean_size": 1.0, "mean_absolute_difference_in_changes_between_members_as_percent_of_their_mean_size": 4.9}}}]}